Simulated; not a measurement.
{"formula": "Sr2NiPt3Si4", "space_group": "P-4m2", "property": "plasma frequency and Fermi velocity", "method": {"name": "r²SCAN", "program": "The DFT code and BoltzTraP2 26.3.1", "known_error": "In our tests on 28 metals, its plasma frequencies missed the measured ones by 13% in the median and were mostly too high, most of all in the magnets Fe and FeSn, at 1.7 and 2.6 times the measured."}, "notes": ["BoltzTraP2 interpolated the bands from 288 irreducible k-points. The sums over the Fermi surface are at 300 K, without spin–orbit coupling. The plasma frequency is Drude's, unscreened. All electrons are taken to have one mean free path λ, which isn't calculated. Correlations that make electrons heavier are left out."], "structure": {"cell": {"a": 4.247, "c": 9.926}, "sites": [["Sr", "2g", 0, 0.5, 0.2501], ["Ni", "1a", 0, 0, 0], ["Pt", "1b", 0.5, 0.5, 0], ["Pt", "2g", 0, 0.5, 0.6241], ["Si", "1c", 0.5, 0.5, 0.5], ["Si", "1d", 0, 0, 0.5], ["Si", "2g", 0, 0.5, 0.8804]], "relaxed_in": "r²SCAN", "starting_structure": "a calculated one from the Alexandria database"}, "values": {"plasma_frequency_eV": 4.69, "rms_fermi_velocity_1e5_m_per_s": 5.8, "resistivity_times_mean_free_path_1e-16_ohm_m2": 13.3, "lowest_plasma_frequency_eV": 2.94, "highest_plasma_frequency_eV": 5.35, "resistivity_times_mean_free_path_along_best_axis_1e-16_ohm_m2": 9.9, "resistivity_times_mean_free_path_along_worst_axis_1e-16_ohm_m2": 42.6}, "ground_state": {"method": "r²SCAN", "program": "dft", "energy_above_hull_meV_per_atom": 52, "magnetic_order": "none"}, "notes_on_the_results": {"notes": ["The plasma frequency is 5.35 eV in the ab plane and 2.94 along c, with a root mean square of 4.69. On their own k-mesh, these sums have 0.45 states per eV and atom at the Fermi level.", "The resistivity times λ is 9.90 × 10⁻¹⁶ Ω m² in the ab plane and 42.6 along c, with a harmonic mean of 13.3."]}, "run_times": {"this_property": ["r²SCAN single point with band energies (10 atoms, 256 k-points, bands at 50 k-points): 23 s on 4 vCPUs (AMD EPYC).", "r²SCAN single point with band energies, 4 runs (10 atoms, 256 k-points): from 13 s (bands at 126 k-points) to 21 s (bands at 320 k-points) on 16 vCPUs (AMD EPYC), summing to 68 s.", "BoltzTraP2, band interpolation and Boltzmann transport, 3 runs (10 atoms): from 6 s (7 bands, 50 irreducible k-points) to 9 s (8 bands, 288 irreducible k-points) on 4 vCPUs (AMD EPYC), summing to 23 s.", "Together these used 21 vCPU-minutes."]}}